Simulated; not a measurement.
{"formula": "Y2Zr5Ir3", "space_group": "Cmc2_1", "property": "electric field gradients and quadrupole couplings", "method": {"name": "r²SCAN", "program": "dft", "known_error": "These runs use's own PAW data, which differ from the ground state's."}, "notes": ["The gradients are for atoms at rest. Vzz is the tensor's principal value of largest size. A coupling is the size of eQVzz/h, for the isotope's tabulated quadrupole moment Q (Stone, IAEA, INDC(NDS)-0833, 2021). A site's number counts its element's sites in the structure's order.", "Spin–orbit coupling is left out, which can move the gradients at and beside Ir. In our tests it moved some heavy elements' by next to nothing, and Bi's in Bi₂Se₃ by over half."], "caution": "Some of these results are doubtful; see the notes after them.", "structure": {"cell": {"a": 4.566, "b": 27.439, "c": 6.993}, "sites": [["Y", "4a", 0, 0.0225, 0], ["Y", "4a", 0, 0.3272, 0.0049], ["Zr", "4a", 0, 0.0973, 0.6374], ["Zr", "4a", 0, 0.2036, 0.2185], ["Zr", "4a", 0, 0.209, 0.7964], ["Zr", "4a", 0, 0.3728, 0.4902], ["Zr", "4a", 0, 0.4469, 0.844], ["Ir", "4a", 0, 0.1036, 0.2475], ["Ir", "4a", 0, 0.2724, 0.5104], ["Ir", "4a", 0, 0.4515, 0.225]], "relaxed_in": "r²SCAN", "starting_structure": "a calculated one from the Alexandria database"}, "values": {"sites": {"Y1": {"Vzz_1e21_V_per_m2": 1.58, "asymmetry": 0.28}, "Y2": {"Vzz_1e21_V_per_m2": 3.06, "asymmetry": 0.69}, "Zr1": {"Vzz_1e21_V_per_m2": 3.84, "asymmetry": 0.5, "isotope": "91Zr", "quadrupole_coupling_size_MHz": 16.3, "highest_NQR_line_MHz": 4.69}, "Zr2": {"Vzz_1e21_V_per_m2": -8.77, "asymmetry": 0.71, "isotope": "91Zr", "quadrupole_coupling_size_MHz": 37.3, "highest_NQR_line_MHz": 10.4}, "Zr3": {"Vzz_1e21_V_per_m2": 3.8, "asymmetry": 0.87, "isotope": "91Zr", "quadrupole_coupling_size_MHz": 16.2, "highest_NQR_line_MHz": 4.36}, "Zr4": {"Vzz_1e21_V_per_m2": -6.82, "asymmetry": 0.79, "isotope": "91Zr", "quadrupole_coupling_size_MHz": 29.0, "highest_NQR_line_MHz": 7.94}, "Zr5": {"Vzz_1e21_V_per_m2": -3.49, "asymmetry": 0.92, "isotope": "91Zr", "quadrupole_coupling_size_MHz": 14.9, "highest_NQR_line_MHz": 3.98}, "Ir1": {"Vzz_1e21_V_per_m2": -14.3, "asymmetry": 0.39, "Vzz_axis": "along a", "isotope": "191Ir", "quadrupole_coupling_size_MHz": 282, "highest_NQR_line_MHz": 145}, "Ir2": {"Vzz_1e21_V_per_m2": 9.67, "asymmetry": 0.09, "Vzz_axis": "towards a neighbouring Zr", "isotope": "191Ir", "quadrupole_coupling_size_MHz": 191, "highest_NQR_line_MHz": 95.5}, "Ir3": {"Vzz_1e21_V_per_m2": 21.9, "asymmetry": 0.48, "Vzz_axis": "towards a neighbouring Zr", "isotope": "191Ir", "quadrupole_coupling_size_MHz": 431, "highest_NQR_line_MHz": 224}}}, "ground_state": {"method": "r²SCAN", "program": "dft", "energy_above_hull_meV_per_atom": 38, "magnetic_order": "none"}, "notes_on_the_results": {"notes": ["By Löwdin's projections in the DFT code, Ir1's d orbitals hold 7.98 electrons, and dxy + dx²−y² − (dxz + dyz)/2 − dz² is +0.05, with z along the axis of Vzz; Ir2's d orbitals hold 7.92 electrons, and dxy + dx²−y² − (dxz + dyz)/2 − dz² is −0.02, with z along the axis of Vzz; Ir3's d orbitals hold 8.02 electrons, and dxy + dx²−y² − (dxz + dyz)/2 − dz² is 0.00, with z along the axis of Vzz. These counts move charge from anions to cations, so they compare only between sites with like neighbours, and to about 0.03 electron. A positive imbalance makes Vzz more positive, but uneven p orbitals, which aren't counted, often outweigh it.", "The gradient at Ir1, Ir2 and Ir3 is less sure than the known error says.", "At Y1, Y2, Zr1, Zr2, Zr3, Zr4 and Zr5, a coarser mesh of k-points may change the gradient by up to a quarter, or by 0.04 × 10²¹ V/m² where it is small.", "Where the asymmetry is near 1, Vzz's sign and axis say little."]}, "run_times": {"this_property": ["r²SCAN single point with electric field gradients (20 atoms, 450 k-points): 90 s on 16 vCPUs (Intel Xeon).", "r²SCAN single point with electric field gradients on a coarser k-mesh as a check (20 atoms, 288 k-points): 6.8 min on 4 vCPUs (Intel Xeon).", "r²SCAN single point (20 atoms, 288 k-points): 57 s on 16 vCPUs (AMD EPYC).", "Together these used 67 vCPU-minutes."]}}